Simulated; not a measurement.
{"formula": "Co3Sn2S2", "space_group": "R-3m", "property": "sound speeds, the Debye temperature, and rough estimates of the thermal conductivity", "method": {"name": "Christoffel's equation for sound, starting from the crystal as relaxed in r²SCAN", "program": "dft", "run_in": "r²SCAN", "by_quantity": ["Debye temperature, longitudinal speed of sound, transverse speed of sound: r²SCAN, from the elastic constants"], "in_general": "The elastic constants, from strained cells in the ground state's own method, give the speeds and the Debye temperature. Cahill's model gives the conductivity of a glass, and Slack's formula a rough one for the crystal, with no scattering calculated and the anharmonicity guessed from Poisson's ratio. In our test on 51 measured crystals, with r²SCAN's elastic constants, Slack's was typically off by a factor of 2.6, either way. The ground state's own program gives the stresses. Our own scripts fit the elastic constants to them, and apply the published formulas.", "caveats": ["The ground state's runs didn't search the filling of the open d or f shell, so a state of lower energy, perhaps with a gap, may have been missed."]}, "structure": {"cell": {"a": 5.362, "c": 13.012}, "sites": [["Co", "9d", 0.5, 0, 0.5], ["Sn", "3a", 0, 0, 0], ["Sn", "3b", 0, 0, 0.5], ["S", "6c", 0, 0, 0.2805]], "relaxed_in": "r²SCAN", "starting_structure": "a measured one from the Crystallography Open Database"}, "values": {"longitudinal_sound_speed_of_a_polycrystal_in_km/s": 5.18, "shear_sound_speed_of_a_polycrystal_in_km/s": 2.94, "Debye_mean_of_the_sound_speeds_in_km/s": 3.25, "highest_sound_speed_in_any_direction_in_km/s": 5.54, "lowest_sound_speed_in_any_direction_in_km/s": 2.58, "acoustic_impedance_of_a_polycrystal_in_MRayl": 38.1, "Debye_temperature_from_the_elastic_constants_in_K": 389, "least_lattice_thermal_conductivity_at_300_K_by_Cahill's_model_in_W/(m_K)": 0.89, "lattice_thermal_conductivity_at_300_K_by_Slack's_formula_in_W/(m_K)": null}, "notes_on_the_results": {"notes": ["Sound, from the elastic constants by the DFT code's r²SCAN: in a polycrystal 5.18 km/s lengthwise and 2.94 in shear, from a bulk modulus of 113 GPa, a shear modulus of 63.4 GPa and a density of 7.36 g/cm³. Its acoustic impedance is 38.1 MRayl.", "The three waves' speeds in km/s are 5.00, 3.20 and 2.58 along a; 5.54, 3.13 and 3.13 along c. Over all directions they range from 2.58 to 5.54.", "Debye temperature: 389 K, from a mean speed of 3.25 km/s, which is over the single crystal's directions and weights the slowest waves most.", "Cahill's model gives 0.89 W/(m K) at 300 K for the conductivity that its lattice would have as a glass, which is roughly the least that it could have.", "In r²SCAN it is a metal, whose electrons carry and scatter heat, so Slack's estimate is left out."]}, "run_times": {"this_calculation": ["r²SCAN relaxation in a fixed cell for the elastic constants, 5 runs (7 atoms, 13×13×13 k-mesh, spin-polarised): from 54 s (2 steps) to 6.5 min (4 steps) on 16 vCPUs (AMD EPYC), summing to 20 min."]}}